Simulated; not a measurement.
{"formula": "MgNiIr2", "space_group": "Cm", "property": "Bader charges", "method": {"name": "r²SCAN, with Bader's analysis of the density", "program": "our DFT code", "known_error": "In our tests on over 100 crystals, our DFT code's and VASP's mean charges of an element differed by 0.01 e in the median, and by about 0.3 e at most, in perchlorates, where our DFT code's match a calculation with all the electrons."}, "notes": ["Sites are numbered by element in the order of the structure's list, and are given only where an element's atoms differ by 0.05 e or more.", "A Bader charge is not an oxidation state: in a salt it's usually smaller, and in an alloy it also counts how the atoms share the space.", "Our own script averages the atoms' charges, and gives any maximum of the density on a bond between two like atoms of a non-metal or metalloid to those atoms.", "Electrons between the atoms, as in an electride, count as an atom's unless the density has a maximum there.", "The values leave out spin–orbit coupling."], "values": {"mean_charges_e": {"Mg": 1.61, "Ni": -0.08, "Ir": -0.76}, "charges_of_unlike_sites_e": {"Ir1": -0.89, "Ir2": -0.63}, "mean_basin_volumes_Å3": {"Mg": 4.9, "Ni": 12.6, "Ir": 18.8}}, "structure": {"cell": {"a": 8.986, "b": 2.753, "c": 4.531, "beta": 100.87}, "sites": [["Mg", "2a", 0, 0, 0], ["Ni", "2a", 0.2451, 0, 0.7859], ["Ir", "2a", 0.503, 0, 0.5027], ["Ir", "2a", 0.7586, 0, 0.3121]], "relaxed_in": "r²SCAN", "starting_structure": "a calculated one from the Alexandria database"}, "ground_state": {"method": "r²SCAN", "program": "our DFT code", "energy_above_hull_meV_per_atom": 110, "magnetic_order": "none"}, "run_times": {"this_property": ["Our DFT code, r²SCAN single point with Bader charges (4 atoms, 4,320 k-points): 33 s on 16 vCPUs (Intel Xeon)."]}}